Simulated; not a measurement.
{"subject": "Diffusion of one Ru adatom on Rh(111) with a quarter monolayer of N", "series": ["Adatoms on Rh(111) with a quarter monolayer of N, in which the adatom changes", "Ru adatoms on Rh(111), with a quarter monolayer of an adsorbate, in which the adsorbate changes"], "substrate": "The cell has Rh₆₄N₄ and one adatom, in 10.69 × 10.69 Å at 60°, and is 23.3 Å high. It was cut from the fcc crystal (a = 3.780 Å in PBEsol), with close-packed rows along x, and its lowest 32 atoms are held. The added element's arrangement is a chosen model, p(2×2) and begun in the fcc hollows, and wasn't compared with others, such as mixed, clustered or misfitted ones. The clean slab was relaxed in each semilocal method, also from one random shake, which found nothing lower by over 0.02 eV. The lowest site's slab was also relaxed without its adatom. It ended under that clean slab, by 0.75 eV in PBEsol (with atoms moved by up to 1.6 Å), 0.71 eV in r²SCAN+rVV10 (with atoms moved by up to 1.6 Å) and 0.71 eV in RPBE (with atoms moved by up to 1.6 Å). So there adsorption energies count from that reconstructed layer, which this cell's size may select, and whose arrangement the site may or may not share. The clean surface's other values, the changes from it and the names of places are of the first structure. No other reconstruction was tried, whatever the real face does.", "method": {"PBEsol": "Plane-wave PAW in the DFT code, with a cutoff of 510 eV (the middle of a smooth one), 3 × 3 k-points centred on Γ, Gaussian smearing of 0.15 eV extrapolated to zero, and a dipole correction. Spin is collinear, with a free moment. Each site and saddle is converged to 0.03 eV/Å on DFT's own forces, and each saddle's DFT curvature along its path is negative or nearly zero, unless a doubt says otherwise. Forces had an SCF tolerance of 1e-6 eV an atom, which is looser than the default. Each energy had the default, and the program's search for lower electronic states. In a magnetic slab that search keeps the order of the slab's moments.", "r²SCAN+rVV10": "Converged in the same way at its own lattice constant (+0.2%), with a cutoff of 510 eV. PBEsol's points didn't give its barriers, so it had a search of its own, from those paths.", "RPBE": "Converged in the same way at its own lattice constant (+1.9%), with a cutoff of 510 eV. PBEsol's points didn't give its barriers, so it had a search of its own, from those paths.", "search": "The learned potential PET-MAD-S v1.6.0, corrected to this case's 121 PBEsol points, proposed the structures. From 9 unlike places it found 37 sites and traced 215 paths between sites. Exchange with the surface's atoms isn't covered. Every energy here is DFT's, but which sites a saddle joins, and the stability of each point in other directions, rest on that corrected potential.", "left_out": "The energies have no zero-point or thermal part, and no spin–orbit coupling. The cell is neutral, and the surface has no defects but those named."}, "known_errors": ["No measurement on a strained, capped, alloyed or partly covered metal was compared. Against 87 measured barriers on flat faces, mostly of metals, r²SCAN+rVV10's median error is 26% (0.08 eV), more often too high than too low, which misses our mark of 20%. Between cases that share an adatom or a substrate and differ by over 0.1 eV, it has the right order in 169 of 186 pairs, with a mean error of 47% of the mean difference. The measurements have errors too, and those of different laboratories sometimes differ severalfold. On the 67 that all three have, the median errors are 25% in r²SCAN+rVV10, 26% in PBEsol and 19% in RPBE.", "Against 26 measured adsorption energies of metal atoms, nearly all on metals, r²SCAN+rVV10's median error is 26% (0.53 eV; always guessing the measured median gives 15%), and it binds too strongly in 21. That misses our mark of 10%.", "A harder search from other starts, begun on another potential, was made for 24 random cases of this sort. It changed none of 31 barriers by over 0.03 eV, and 2 more had a value in only one of the searches. Rearranged structures are only met by chance, and it met one over 0.1 eV below the usual search's lowest in 1 of those cases. In one its lowest site was 1.6 eV (20%) higher.", "In 15 random cases on flat metals, two more layers with a finer k-mesh and more vacuum changed barriers by a mean of 0.01 eV (2% of their mean size) and at most 0.03 eV, and adsorption energies by a mean of 0.04 eV (1% or less of their mean size) and at most 0.14 eV. In 1 case the larger cell gave no barrier. In one more the two cells' lowest sites were unlike structures, 2.8 eV apart.", "In 11 random cases on flat metals, a wider cell changed barriers by a mean of 0.01 eV (3% of their mean size) and at most 0.07 eV, and adsorption energies by a mean of 0.04 eV (1% of their mean size) and at most 0.11 eV. In one more the two cells' lowest sites were unlike structures, 1.1 eV apart."], "meanings": "An adsorption energy is from the clean slab and the free atom, and is negative where the atom binds. A barrier for hopping is the highest saddle on the lowest route that was found from the adatom's lowest site to a copy of it, less that site's energy. A structure counts as rearranged, and not as a site, if an atom of the slab has left its place, or if the adatom lies over 2 Å below where it would touch the slab from above (by covalent radii). The capping N isn't counted in that height, so a site may lie between the caps or under them. At a site the N may have moved to the next hollow, but not off the slab.", "doubts": ["Some of these results are doubtful; see the notes after them."], "energies_eV": {"barrier for hopping, in the easiest direction": {"PBEsol": 1.028}, "adsorption energy": {"PBEsol": -6.209, "r²SCAN+rVV10": -5.129, "RPBE": -4.61}}, "not_found": ["r²SCAN+rVV10 has no barrier for hopping in the easiest direction, as its search ended with no route whose site and highest saddle it had both matched to converged ones.", "RPBE has no barrier for hopping in the easiest direction, as its search ended with no route whose site and highest saddle it had both matched to converged ones."], "agreement_between_methods": ["The adsorption energy spans 1.599 eV among these 3 methods, or 30% of their mean size.", "They agree on the sign of each energy that more than one of them gives."], "rates_per_second": {"about": "At 25, 100, 250 and 400 °C, for crossing one copy of that saddle from the site that its barrier counts from, by transition-state theory with no tunnelling or recrossing. The prefactors haven't been checked against measurements, and an error of 0.1 eV in a barrier changes a rate 49-fold at 25 °C and 5.6-fold at 400 °C.", "hopping, in the easiest direction": {"prefactor": "6.2e12, 7.8e12, 1.1e13, 1.4e13 (assumed to be kT/h, so these rates may be tenfold off or more)", "PBEsol": "2.6e-5, 1.0e-1, 1.4e3, 2.8e5"}}, "routes_in_PBEsol": {"barrier for hopping, in the easiest direction": "Routes of this height span the whole plane. On the corrected potential one of them has 9 moves, of 0.1, 2.6, 0.1, 0.2, 0.2, 2.3, 0.2, 0.2 and 0.0 Å, and advances by (2.7, 4.6) Å. A move of under 0.3 Å is the surface's own rearrangement, such as a dimer's flip."}, "sites_and_saddles_in_PBEsol": {"lowest site": {"nearest_neighbours_A": "1 N at 1.83, 1 N at 1.88, 1 Rh at 2.56, 1 Rh at 2.58, 1 Rh at 2.71", "height_over_the_clean_slab's_outermost_atom_A": 0.96, "most_displaced_atom_of_the_slab": "N, by 1.57 Å, with its neighbours 3 Rh at 1.88 Å", "adatom's_Bader_charge_e": 0.69, "adatom's_Hirshfeld_moment_muB": 0.0, "change_in_the_work_function_eV": -0.77, "atoms_around_the_adatom_A": "Ru 0.00 0.00 0.00; N -0.60 -1.63 -0.57; N 1.34 1.01 -0.84; Rh -1.43 -0.59 -2.03; Rh 1.43 -0.57 -2.07; Rh -0.01 1.82 -2.01; Rh 0.03 -2.79 -1.93; Rh -2.60 1.74 -2.08; Rh 2.69 1.77 -2.02"}, "saddle of the hop": {"energy_over_the_lowest_site_eV": 1.028, "nearest_neighbours_A": "1 N at 1.83, 1 Rh at 2.39, 1 Rh at 2.50", "height_over_the_clean_slab's_outermost_atom_A": 0.85, "most_displaced_atom_of_the_slab": "N, by 1.53 Å, with its neighbours 1 Rh at 1.87, 1 Rh at 1.88, 1 Rh at 1.89 Å", "adatom's_Bader_charge_e": 0.49, "adatom's_Hirshfeld_moment_muB": 0.42, "cell's_moment_muB": 0.5, "change_in_the_work_function_eV": -0.73, "adatom's_rough_share_of_the_motion_along_the_path": 0.5, "atoms_around_the_adatom_A": "Ru 0.00 0.00 0.00; N -0.49 1.65 -0.61; Rh -0.56 -1.16 -2.01; Rh 0.86 1.24 -1.99; Rh -1.90 1.17 -1.87; Rh 2.04 -1.12 -1.78; N 2.11 -2.74 -0.76; Rh -3.18 -1.17 -1.88; Rh -0.55 3.51 -1.91; Rh 0.77 -3.49 -1.87; Rh 3.44 1.20 -1.92"}, "other site 1": {"energy_over_the_lowest_site_eV": 0.01, "nearest_neighbours_A": "1 N at 1.83, 1 N at 1.88, 1 Rh at 2.56, 1 Rh at 2.58, 1 Rh at 2.69", "height_over_the_clean_slab's_outermost_atom_A": 0.96, "most_displaced_atom_of_the_slab": "N, by 1.57 Å, with its neighbours 2 Rh at 1.88, 1 Rh at 1.89 Å", "adatom's_Bader_charge_e": 0.69, "adatom's_Hirshfeld_moment_muB": 0.0, "change_in_the_work_function_eV": -0.77, "atoms_around_the_adatom_A": "Ru 0.00 0.00 0.00; N 1.10 1.34 -0.57; N -0.19 -1.68 -0.83; Rh -0.20 1.57 -2.02; Rh 1.21 -0.95 -2.07; Rh -1.55 -0.89 -2.01; Rh 2.44 1.38 -1.92; Rh -2.79 1.40 -2.08; Rh -0.17 -3.22 -2.02"}}, "in_the_other_searches": {"r²SCAN+rVV10": {"lowest site": {"nearest_neighbours_A": "1 N at 1.83, 1 N at 1.89, 1 Rh at 2.58, 1 Rh at 2.60, 1 Rh at 2.74", "size_of_the_adatom's_moment_muB": 0.61}}, "RPBE": {"lowest site": {"nearest_neighbours_A": "1 N at 1.84, 1 N at 1.91, 1 Rh at 2.62, 1 Rh at 2.63, 1 Rh at 2.77", "size_of_the_adatom's_moment_muB": 0.0}}}, "clean_surface": {"work_function_eV": {"PBEsol": 5.68, "r²SCAN+rVV10": 5.67, "RPBE": 5.42}, "top_layer's_d_band_centre_from_the_Fermi_level_eV": {"PBEsol": {"Rh": -1.96}}, "largest_Hirshfeld_moment_of_an_atom_muB": {"PBEsol": 0.0, "r²SCAN+rVV10": 0.61, "RPBE": 0.0}}, "free_atom": {"moment_muB": {"PBEsol": 4.0, "r²SCAN+rVV10": 4.0, "RPBE": 4.0}}, "notes_on_the_results": {"doubts": ["The search in PBEsol ended with a site or path that DFT hadn't converged and that might change a barrier.", "The search in PBEsol, r²SCAN+rVV10 and RPBE stopped at its limit of paths or time, with rival routes untraced, so a barrier may be too high, and the direction that is called the easiest is only the easiest that was found.", "The clean slab is magnetic in r²SCAN+rVV10 (up to 0.61 μB on an atom), but not in PBEsol and RPBE. That magnetism may be an error of the functional, which its values then carry."]}, "run_times": ["r²SCAN+rVV10 relaxation of a bulk metal in the DFT code (1 atoms): 9 s on 8 vCPUs (AMD EPYC).", "r²SCAN+rVV10 relaxation of a clean slab (68 atoms): 1,416 s on 16 vCPUs (AMD EPYC).", "PBEsol relaxation of a bulk metal in the DFT code (1 atoms): 8 s on 8 vCPUs (AMD EPYC).", "PBEsol relaxation of a clean slab, 2 runs (68 atoms): 44 to 264 s each on 16 vCPUs (AMD EPYC).", "search for sites and paths on the learned potential PET-MAD-S v1.6.0 (69 atoms): 4,464 s on 8 vCPUs (AMD EPYC).", "PBEsol single points that steer the search in the DFT code, 35 runs (69 atoms): 144 to 1,044 s each on 16 vCPUs (AMD EPYC, AMD EPYC 9755, Intel Xeon, Intel Xeon 6975P-C, Intel Xeon Platinum 8488C).", "search for sites and paths on the learned potential PET-MAD-S v1.6.0, corrected to the DFT points so far, 14 runs (69 atoms): 4,432 to 20,521 s each on 16 vCPUs (AMD EPYC, Intel Xeon).", "PBEsol points that settle a minimum, and its search for lower states, in the DFT code, 2 runs (69 atoms): 427 to 757 s each on 16 vCPUs (AMD EPYC, AMD EPYC 9755).", "PBEsol points that settle a saddle, and its search for lower states, in the DFT code, 5 runs (69 atoms): 611 to 1,121 s each on 16 vCPUs (AMD EPYC, Intel Xeon 6975P-C).", "PBEsol single points that steer the search in the DFT code, 8 runs (69 atoms): 14 to 19 s each on one H100.", "PBEsol points that settle a saddle, and its search for lower states, in the DFT code, 4 runs (69 atoms): 53 to 81 s each on one H100.", "PBEsol single point of a clean slab, with the search for lower states, in the DFT code (68 atoms): 225 s on 16 vCPUs (AMD EPYC).", "PBEsol states of a free atom in the DFT code (1 atoms): 14 s on 8 vCPUs (AMD EPYC).", "r²SCAN+rVV10 single point of a clean slab, with the search for lower states, in the DFT code (68 atoms): 591 s on 16 vCPUs (AMD EPYC).", "r²SCAN+rVV10 states of a free atom in the DFT code (1 atoms): 43 s on 8 vCPUs (AMD EPYC).", "r²SCAN+rVV10 points that settle a minimum, and its search for lower states, in the DFT code, 2 runs (69 atoms): 55 to 57 s each on one H100.", "r²SCAN+rVV10 points that settle a saddle, and its search for lower states, in the DFT code, 5 runs (69 atoms): 63 to 70 s each on one H100.", "r²SCAN+rVV10 single points that steer the search in the DFT code, 24 runs (69 atoms): 28 to 62 s each on one H100.", "RPBE relaxation of a bulk metal in the DFT code (1 atoms): 8 s on 8 vCPUs (AMD EPYC).", "RPBE relaxation of a clean slab, 2 runs (68 atoms): 68 to 377 s each on 16 vCPUs (AMD EPYC).", "RPBE single point of a clean slab, with the search for lower states, in the DFT code (68 atoms): 541 s on 16 vCPUs (AMD EPYC).", "RPBE states of a free atom in the DFT code (1 atoms): 18 s on 8 vCPUs (AMD EPYC).", "RPBE points that settle a minimum, and its search for lower states, in the DFT code, 3 runs (69 atoms): 45 to 62 s each on one H100.", "RPBE points that settle a saddle, and its search for lower states, in the DFT code, 6 runs (69 atoms): 45 to 86 s each on one H100.", "RPBE single points that steer the search in the DFT code, 22 runs (69 atoms): 17 to 31 s each on one H100.", "PBEsol relaxation of a clean slab (68 atoms): 14 s on one H100.", "PBEsol single point of a clean slab, with the search for lower states, in the DFT code (68 atoms): 31 s on one H100.", "r²SCAN+rVV10 relaxation of a clean slab (68 atoms): 19 s on one H100.", "r²SCAN+rVV10 single point of a clean slab, with the search for lower states, in the DFT code (68 atoms): 30 s on one H100.", "RPBE relaxation of a clean slab (68 atoms): 12 s on one H100.", "RPBE single point of a clean slab, with the search for lower states, in the DFT code (68 atoms): 27 s on one H100."]}